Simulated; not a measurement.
{"series": "Ions by the loss of X from PbX3, in the gas", "what_changes": "the ligand X", "about": "These values are gathered from the members' own records, and the series may have further members that aren't given here. A pair of members is compared in the methods that have both. The methods disagree on it if two put it in opposite orders, each by more than any stated margin, and it's otherwise too close to tell if one is within that margin. Signs are counted likewise. A percentage is null where the mean size is within the margin. Agreement between methods doesn't show that they're right.", "quantities": [{"quantity": "the threshold at 0 K of dissociative attachment, with the electron on what is lost, in eV", "methods_and_checks": ["A threshold is the least energy that an electron has to bring for the parts at rest, with no barrier or resonance calculated, and a negative one means that the step gives out energy. Single points in PySCF, in a triple-zeta basis with diffuse functions (quadruple zeta for CCSD(T)), on ωB97X-D3(BJ) structures, with a shared spin–orbit shift and, unless the value is vertical, zero-point energy. A member may never have been made. Each ion has the lowest form that any start reached. Other isomers weren't searched for, and may lie lower. Thresholds of attachment aren't checked against measurements."], "members": [{"member": "e⁻ + PbH3 → PbH2 + H⁻ (X = H)", "ωB97M-V": 0.6, "PBE0-D3(BJ)": 0.75, "r²SCAN-D4": 0.76, "B2GP-PLYP-D3(BJ)": 0.7, "CCSD(T)": 0.58}, {"member": "e⁻ + PbF3 → PbF2 + F⁻ (X = F)", "ωB97M-V": -1.89, "PBE0-D3(BJ)": -1.75, "r²SCAN-D4": -1.57, "B2GP-PLYP-D3(BJ)": -2.07, "CCSD(T)": -2.03}, {"member": "e⁻ + PbCl3 → PbCl2 + Cl⁻ (X = Cl)", "ωB97M-V": -2.51, "PBE0-D3(BJ)": -2.34, "r²SCAN-D4": -2.29, "B2GP-PLYP-D3(BJ)": -2.52, "CCSD(T)": -2.55}, {"member": "e⁻ + PbBr3 → PbBr2 + Br⁻ (X = Br)", "ωB97M-V": -2.46, "PBE0-D3(BJ)": -2.29, "r²SCAN-D4": -2.26, "B2GP-PLYP-D3(BJ)": -2.41, "CCSD(T)": -2.52}, {"member": "e⁻ + PbI3 → PbI2 + I⁻ (X = I)", "ωB97M-V": -2.42, "PBE0-D3(BJ)": -2.24, "r²SCAN-D4": -2.24, "B2GP-PLYP-D3(BJ)": -2.26, "CCSD(T)": -2.44}, {"member": "e⁻ + Pb(OH)3 → Pb(OH)2 + OH⁻ (X = OH, hydroxo)", "ωB97M-V": -0.82, "PBE0-D3(BJ)": -0.64, "r²SCAN-D4": -0.53, "B2GP-PLYP-D3(BJ)": -0.93, "CCSD(T)": -0.94}], "agreement": {"margin": 0.05, "all methods": {"on_each_member's_sign": {"agree": 6, "disagree": 0}, "on_each_pair's_order": {"agree": 12, "disagree": 0, "too_close_to_tell": 3}}, "PBE0-D3(BJ) against ωB97M-V": {"on_each_member's_sign": {"agree": 6, "disagree": 0}, "on_each_pair's_order": {"agree": 13, "disagree": 0, "too_close_to_tell": 2}, "mean_difference": 0.165, "mean_absolute_difference_as_percent_of_the_mean_size": 9.3, "mean_absolute_difference_in_changes_between_members_as_percent_of_their_mean_size": 1.4}, "r²SCAN-D4 against ωB97M-V": {"on_each_member's_sign": {"agree": 6, "disagree": 0}, "on_each_pair's_order": {"agree": 12, "disagree": 0, "too_close_to_tell": 3}, "mean_difference": 0.228, "mean_absolute_difference_as_percent_of_the_mean_size": 12.8, "mean_absolute_difference_in_changes_between_members_as_percent_of_their_mean_size": 5.5}, "B2GP-PLYP-D3(BJ) against ωB97M-V": {"on_each_member's_sign": {"agree": 6, "disagree": 0}, "on_each_pair's_order": {"agree": 13, "disagree": 0, "too_close_to_tell": 2}, "mean_difference": 0.00167, "mean_absolute_difference_as_percent_of_the_mean_size": 5.7, "mean_absolute_difference_in_changes_between_members_as_percent_of_their_mean_size": 11.4}, "CCSD(T) against ωB97M-V": {"on_each_member's_sign": {"agree": 6, "disagree": 0}, "on_each_pair's_order": {"agree": 13, "disagree": 0, "too_close_to_tell": 2}, "mean_difference": -0.0667, "mean_absolute_difference_as_percent_of_the_mean_size": 3.7, "mean_absolute_difference_in_changes_between_members_as_percent_of_their_mean_size": 4.4}}}, {"quantity": "the threshold at 0 K of dissociative ionisation, in eV", "methods_and_checks": ["A threshold is the least energy that an electron has to bring for the parts at rest, with no barrier or resonance calculated, and a negative one means that the step gives out energy. Single points in PySCF, in a triple-zeta basis with diffuse functions (quadruple zeta for CCSD(T)), on ωB97X-D3(BJ) structures, with a shared spin–orbit shift and, unless the value is vertical, zero-point energy. A member may never have been made. Each ion has the lowest form that any start reached. Other isomers weren't searched for, and may lie lower. The check that follows covers only the members that are marked as within it. On 16 measured thresholds of dissociative ionisation (of halomethanes, three hydrides and three carbonyls), ωB97M-V is off by a mean of 0.25 eV (2.1%), which passes the limit of 3% that was set beforehand, as do its trends."], "members": [{"member": "e⁻ + PbH3 → PbH2⁺ (as loosely held pieces) + H + 2 e⁻ (X = H)", "note": "PbH2⁺ has 2 stretched or broken Pb–H bonds (2.53, 2.54 Å) and 1 new H–H contact at a bonding distance (0.76 Å). Without the long bonds, its pieces are Pb (Hirshfeld charge +0.88) and H2 (Hirshfeld charge +0.12). So this value isn't comparable with an intact ion's.", "ωB97M-V": 8.08, "PBE0-D3(BJ)": 8.1, "r²SCAN-D4": 8.22, "B2GP-PLYP-D3(BJ)": 7.79, "CCSD(T)": 7.99}, {"member": "e⁻ + PbF3 → PbF2⁺ + F + 2 e⁻ (X = F)", "ωB97M-V": 12.88, "PBE0-D3(BJ)": 12.74, "r²SCAN-D4": 12.91, "B2GP-PLYP-D3(BJ)": 12.83, "CCSD(T)": 12.91}, {"member": "e⁻ + PbCl3 → PbCl2⁺ + Cl + 2 e⁻ (X = Cl)", "ωB97M-V": 11.06, "PBE0-D3(BJ)": 11.03, "r²SCAN-D4": 11.11, "B2GP-PLYP-D3(BJ)": 10.94, "CCSD(T)": 11.01}, {"member": "e⁻ + PbBr3 → PbBr2⁺ + Br + 2 e⁻ (X = Br)", "ωB97M-V": 10.1, "PBE0-D3(BJ)": 10.2, "r²SCAN-D4": 10.31, "B2GP-PLYP-D3(BJ)": 10.13, "CCSD(T)": 10.13}, {"member": "e⁻ + PbI3 → PbI2⁺ (rearranged) + I + 2 e⁻ (X = I)", "note": "PbI2⁺ has 1 new I–I contact at a bonding distance (3.17 Å). So this value isn't comparable with an intact ion's.", "ωB97M-V": 9.13, "PBE0-D3(BJ)": 9.24, "r²SCAN-D4": 9.3, "B2GP-PLYP-D3(BJ)": 9.18, "CCSD(T)": 9.12}, {"member": "e⁻ + Pb(OH)3 → Pb(OH)2⁺ + OH + 2 e⁻ (X = OH, hydroxo)", "ωB97M-V": 10.39, "PBE0-D3(BJ)": 10.29, "r²SCAN-D4": 10.35, "B2GP-PLYP-D3(BJ)": 10.37, "CCSD(T)": 10.48}], "agreement": {"margin": 0.05, "all methods": {"on_each_member's_sign": {"agree": 6, "disagree": 0}, "on_each_pair's_order": {"agree": 14, "disagree": 0, "too_close_to_tell": 1}}, "PBE0-D3(BJ) against ωB97M-V": {"on_each_member's_sign": {"agree": 6, "disagree": 0}, "on_each_pair's_order": {"agree": 15, "disagree": 0}, "mean_difference": -0.00667, "mean_absolute_difference_as_percent_of_the_mean_size": 0.8, "mean_absolute_difference_in_changes_between_members_as_percent_of_their_mean_size": 6.3}, "r²SCAN-D4 against ωB97M-V": {"on_each_member's_sign": {"agree": 6, "disagree": 0}, "on_each_pair's_order": {"agree": 14, "disagree": 0, "too_close_to_tell": 1}, "mean_difference": 0.0933, "mean_absolute_difference_as_percent_of_the_mean_size": 1.0, "mean_absolute_difference_in_changes_between_members_as_percent_of_their_mean_size": 5.9}, "B2GP-PLYP-D3(BJ) against ωB97M-V": {"on_each_member's_sign": {"agree": 6, "disagree": 0}, "on_each_pair's_order": {"agree": 15, "disagree": 0}, "mean_difference": -0.0667, "mean_absolute_difference_as_percent_of_the_mean_size": 0.9, "mean_absolute_difference_in_changes_between_members_as_percent_of_their_mean_size": 7.2}, "CCSD(T) against ωB97M-V": {"on_each_member's_sign": {"agree": 6, "disagree": 0}, "on_each_pair's_order": {"agree": 15, "disagree": 0}, "mean_difference": 0.0, "mean_absolute_difference_as_percent_of_the_mean_size": 0.5, "mean_absolute_difference_in_changes_between_members_as_percent_of_their_mean_size": 3.9}}}, {"quantity": "the threshold at 0 K of dissociative attachment, with the electron on what remains, in eV", "methods_and_checks": ["A threshold is the least energy that an electron has to bring for the parts at rest, with no barrier or resonance calculated, and a negative one means that the step gives out energy. Single points in PySCF, in a triple-zeta basis with diffuse functions (quadruple zeta for CCSD(T)), on ωB97X-D3(BJ) structures, with a shared spin–orbit shift and, unless the value is vertical, zero-point energy. A member may never have been made. Each ion has the lowest form that any start reached. Other isomers weren't searched for, and may lie lower. Thresholds of attachment aren't checked against measurements."], "members": [{"member": "e⁻ + PbH3 → PbH2⁻ + H (X = H)", "ωB97M-V": 0.38, "PBE0-D3(BJ)": 0.28, "r²SCAN-D4": 0.28, "B2GP-PLYP-D3(BJ)": 0.23, "CCSD(T)": 0.28}, {"member": "e⁻ + PbF3 → PbF2⁻ + F (X = F)", "ωB97M-V": 0.17, "PBE0-D3(BJ)": 0.18, "r²SCAN-D4": 0.4, "B2GP-PLYP-D3(BJ)": 0.03, "CCSD(T)": 0.08}, {"member": "e⁻ + PbCl3 → PbCl2⁻ + Cl (X = Cl)", "ωB97M-V": -0.72, "PBE0-D3(BJ)": -0.58, "r²SCAN-D4": -0.52, "B2GP-PLYP-D3(BJ)": -0.76, "CCSD(T)": -0.79}, {"member": "e⁻ + PbBr3 → PbBr2⁻ + Br (X = Br)", "ωB97M-V": -1.13, "PBE0-D3(BJ)": -0.88, "r²SCAN-D4": -0.82, "B2GP-PLYP-D3(BJ)": -1.0, "CCSD(T)": -1.13}, {"member": "e⁻ + PbI3 → PbI2⁻ + I (X = I)", "ωB97M-V": -1.51, "PBE0-D3(BJ)": -1.22, "r²SCAN-D4": -1.23, "B2GP-PLYP-D3(BJ)": -1.26, "CCSD(T)": -1.48}, {"member": "e⁻ + Pb(OH)3 → Pb(OH)2⁻ + OH (X = OH, hydroxo)", "ωB97M-V": 0.15, "PBE0-D3(BJ)": 0.2, "r²SCAN-D4": 0.3, "B2GP-PLYP-D3(BJ)": 0.11, "CCSD(T)": 0.12}], "agreement": {"margin": 0.05, "all methods": {"on_each_member's_sign": {"agree": 5, "disagree": 0, "too_close_to_tell": 1}, "on_each_pair's_order": {"agree": 12, "disagree": 2, "too_close_to_tell": 1}}, "PBE0-D3(BJ) against ωB97M-V": {"on_each_member's_sign": {"agree": 6, "disagree": 0}, "on_each_pair's_order": {"agree": 14, "disagree": 0, "too_close_to_tell": 1}, "mean_difference": 0.107, "mean_absolute_difference_as_percent_of_the_mean_size": 20.7, "mean_absolute_difference_in_changes_between_members_as_percent_of_their_mean_size": 19.4}, "r²SCAN-D4 against ωB97M-V": {"on_each_member's_sign": {"agree": 6, "disagree": 0}, "on_each_pair's_order": {"agree": 12, "disagree": 1, "too_close_to_tell": 2}, "mean_difference": 0.178, "mean_absolute_difference_as_percent_of_the_mean_size": 31.3, "mean_absolute_difference_in_changes_between_members_as_percent_of_their_mean_size": 17.4}, "B2GP-PLYP-D3(BJ) against ωB97M-V": {"on_each_member's_sign": {"agree": 5, "disagree": 0, "too_close_to_tell": 1}, "on_each_pair's_order": {"agree": 14, "disagree": 0, "too_close_to_tell": 1}, "mean_difference": 0.00167, "mean_absolute_difference_as_percent_of_the_mean_size": 18.5, "mean_absolute_difference_in_changes_between_members_as_percent_of_their_mean_size": 19.8}, "CCSD(T) against ωB97M-V": {"on_each_member's_sign": {"agree": 6, "disagree": 0}, "on_each_pair's_order": {"agree": 14, "disagree": 0, "too_close_to_tell": 1}, "mean_difference": -0.0433, "mean_absolute_difference_as_percent_of_the_mean_size": 7.9, "mean_absolute_difference_in_changes_between_members_as_percent_of_their_mean_size": 6.8}}}]}